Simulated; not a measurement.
{"formula": "Cs2NaLaCl6", "space_group": "Fm-3m", "property": "phonon spectrum", "method": {"name": "harmonic phonons by finite displacements in r²SCAN+rVV10", "program": "Our DFT code for the forces and phonopy 4.13 for the interpolation, with our own scripts for the force constants and sums", "known_error": "In our tests of r²SCAN, 11 of 136 crystals with a measured structure had an imaginary mode, and in 7 crystals whose lowest mode was at 20i to 73i cm⁻¹, VASP's lay within 9 cm⁻¹ of it."}, "notes": ["The force constants are from frozen waves at 6 distinct wavevectors, on a superlattice that is at least 21 Å across.", "The LO–TO splitting is from Born charges and ε∞ found by perturbation theory in our DFT code with r²SCAN.", "The optical frequencies at Γ are without the shift of the longitudinal modes.", "The zone's boundary is listed only where a wave doubles the cell.", "The dispersion's lines are in the reciprocal axes of the conventional cell, and run from Γ up to the wave that doubles the primitive cell. A point with * is interpolated, which is least sure for the lowest branches, and can make a real mode imaginary. At ζ = 0 the longitudinal modes have their shift for that direction.", "A negative frequency is an imaginary one.", "The remaining notes are on the crystal's structure and ground state.", "The gap of a halide in r²SCAN+rVV10 is typically 25 to 35% too narrow, by our tests."], "caution": "Some of these results are doubtful; see the notes after them.", "structure": {"cell": {"a": 10.897}, "sites": [["Cs", "8c", 0.25, 0.25, 0.25], ["Na", "4a", 0, 0, 0], ["La", "4b", 0.5, 0.5, 0.5], ["Cl", "24e", 0.2471, 0, 0]], "relaxed_in": "r²SCAN+rVV10", "starting_structure": "a calculated one from the Materials Project"}, "values": {"has_imaginary_modes": true, "most_imaginary_frequency_cm-1": -31, "most_imaginary_at": "Γ", "highest_frequency_cm-1": 296, "optical_frequencies_at_gamma_cm-1": [-31, -31, -31, 38, 38, 38, 44, 44, 44, 59, 59, 59, 86, 86, 86, 105, 105, 105, 191, 191, 191, 229, 229, 258, 258, 258, 287], "highest_longitudinal_frequency_at_gamma_cm-1": 295, "frequencies_at_zone_boundary_cm-1": {"X": [-28, 34, 34, 34, 34, 34, 44, 44, 52, 60, 64, 64, 65, 69, 69, 80, 80, 84, 84, 95, 113, 192, 192, 197, 230, 258, 258, 260, 262, 280], "L": [32, 32, 35, 36, 36, 38, 39, 42, 42, 43, 43, 43, 76, 78, 78, 92, 92, 97, 97, 106, 116, 170, 170, 176, 240, 240, 253, 253, 290, 296]}, "dispersion_cm-1": {"(ζ, 0, 0)": {"ζ = 0": [-31, -31, -31, 0, 0, 0, 39, 39, 39, 44, 44, 57, 59, 59, 59, 86, 86, 105, 105, 105, 114, 191, 191, 191, 229, 229, 258, 258, 287, 295], "ζ = 1/2": [-30, 22, 22, 28, 28, 36, 38, 38, 41, 45, 45, 62, 63, 63, 74, 85, 85, 98, 98, 109, 110, 173, 191, 191, 229, 243, 258, 258, 282, 289], "ζ = 1": [-28, 34, 34, 34, 34, 34, 44, 44, 52, 60, 64, 64, 65, 69, 69, 80, 80, 84, 84, 95, 113, 192, 192, 197, 230, 258, 258, 260, 262, 280]}, "(ζ, ζ, 0)": {"ζ = 0": [-31, -31, -31, 0, 0, 0, 39, 39, 39, 44, 44, 57, 59, 59, 59, 86, 86, 105, 105, 105, 114, 191, 191, 191, 229, 229, 258, 258, 287, 295], "ζ = 1/2": [23, 29, 32, 34, 36, 37, 39, 39, 42, 42, 48, 60, 66, 68, 77, 84, 96, 96, 96, 106, 113, 170, 174, 193, 237, 240, 253, 258, 284, 292], "ζ = 1": [-28, 34, 34, 34, 34, 34, 44, 44, 52, 60, 64, 64, 65, 69, 69, 80, 80, 84, 84, 95, 113, 192, 192, 197, 230, 258, 258, 260, 262, 280]}, "(ζ, ζ, ζ)": {"ζ = 0": [-31, -31, -31, 0, 0, 0, 39, 39, 39, 44, 44, 57, 59, 59, 59, 86, 86, 105, 105, 105, 114, 191, 191, 191, 229, 229, 258, 258, 287, 295], "ζ = 1/4*": [-16, -3, -3, 24, 24, 36, 38, 38, 38, 49, 49, 54, 62, 66, 66, 90, 90, 101, 101, 106, 116, 180, 180, 183, 236, 236, 255, 255, 288, 295], "ζ = 1/2": [32, 32, 35, 36, 36, 38, 39, 42, 42, 43, 43, 43, 76, 78, 78, 92, 92, 97, 97, 106, 116, 170, 170, 176, 240, 240, 253, 253, 290, 296]}}, "density_of_states": {"bin_width_cm-1": 20, "percent_of_modes": [2, 20, 15, 11, 13, 7, 0, 0, 4, 6, 0, 4, 9, 1, 5], "percent_imaginary": 2.1}, "mean_frequency_cm-1": null, "zero_point_energy_meV_per_atom": null, "vibrational_entropy_J_per_K_mol_atoms": null, "isochoric_heat_capacity_J_per_K_mol_atoms": null}, "ground_state": {"method": "r²SCAN+rVV10", "program": "our DFT code", "energy_above_hull_meV_per_atom": 17, "magnetic_order": "none"}, "notes_on_the_results": {"notes": ["There are imaginary modes at 3 of the 6 wavevectors that were calculated. The lowest calculated mode is 31i cm⁻¹ at Γ. It has 100% of its kinetic energy on Cl. Cl moves furthest. So the crystal would distort at 0 K, unless zero-point motion prevents it. Heat can make such a structure stable, which harmonic phonons can't show.", "The sums over the modes don't count as values, since they need every mode to be real. With every imaginary mode, which is 2.1% of all, taken as a real one of the same size, the sums over the zone give a mean frequency of 112 cm⁻¹, a zero-point energy of 20.8 meV per atom, and at 298 K an entropy of 48.5 and a heat capacity of 24.0 J/(K·mol of atoms). The lowest gap in the spectrum runs from 116 to 170 cm⁻¹."]}, "run_times": {"this_property": ["Our DFT code, r²SCAN+rVV10 single point (10 atoms, 4×4×4 k-mesh): 8 s on 4 vCPUs (AMD EPYC).", "Our DFT code, r²SCAN+rVV10 single point, 24 runs: from 8 s (10 atoms, 4×4×4 k-mesh) to 31 s (40 atoms, 16 k-points) on 16 vCPUs (AMD EPYC), summing to 7.8 min.", "Our DFT code, r²SCAN DFPT permittivity and Born charges with their ground state (10 atoms, 3×3×3 k-mesh, further k-points of its own for the field's response): 22 s on 4 vCPUs (AMD EPYC).", "phonopy, phonon spectrum and thermal properties from given force constants (10 atoms): 2 s on 4 vCPUs (Intel Xeon).", "phonopy, phonon density of states from given force constants (10 atoms): 2 s on 4 vCPUs (Intel Xeon).", "phonopy, phonon dispersion from given force constants (10 atoms): 2 s on 4 vCPUs (Intel Xeon).", "Together these used 2.1 vCPU-hours."]}}